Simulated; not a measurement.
{"formula": "Sr2Ti2As2OF2", "space_group": "I4/mmm", "property": "electric field gradients and quadrupole couplings", "method": {"name": "r²SCAN", "program": "dft", "known_error": "In our tests on 74 crystals, none a known magnet or with a U, 83 quadrupole couplings lay typically 10% from the measured ones, but small ones can be far off, and in four salts with nearly degenerate d orbitals Fe's Mössbauer splittings were mostly 1.6 to 3 times too large."}, "notes": ["The gradients are for atoms at rest. Vzz is the tensor's principal value of largest size. A coupling is the size of eQVzz/h, for the isotope's tabulated quadrupole moment Q (Stone, IAEA, INDC(NDS)-0833, 2021).", "The remaining notes are on the crystal's structure and ground state.", "r²SCAN can choose the wrong magnetic order, or give one to a crystal that really has none."], "caution": "The crystal's structure or ground state is in some doubt; see the notes after the results.", "structure": {"cell": {"a": 4.048, "c": 19.505}, "sites": [["Sr", "4e", 0, 0, 0.1774], ["Ti", "4c", 0, 0.5, 0], ["As", "4e", 0, 0, 0.4081], ["O", "2a", 0, 0, 0], ["F", "4d", 0, 0.5, 0.25]], "relaxed_in": "r²SCAN", "starting_structure": "a calculated one from the Materials Project"}, "values": {"sites": {"Sr": {"Vzz_1e21_V_per_m2": 1.15, "asymmetry": 0.01, "isotope": "87Sr", "quadrupole_coupling_size_MHz": 8.49, "highest_NQR_line_MHz": 1.41}, "Ti": {"Vzz_1e21_V_per_m2": 6.32, "asymmetry": 0.05, "isotope": "49Ti", "quadrupole_coupling_size_MHz": 37.8, "highest_NQR_line_MHz": 8.09}, "As": {"Vzz_1e21_V_per_m2": -4.83, "asymmetry": 0.0, "Vzz_axis": "along c", "isotope": "75As", "quadrupole_coupling_size_MHz": 36.3, "highest_NQR_line_MHz": 18.2}, "O": {"Vzz_1e21_V_per_m2": -0.83, "asymmetry": 0.1, "isotope": "17O", "quadrupole_coupling_size_MHz": 0.514, "highest_NQR_line_MHz": 0.154}, "F": {"Vzz_1e21_V_per_m2": 0.99, "asymmetry": 0.0}}}, "ground_state": {"method": "r²SCAN", "program": "dft", "energy_above_hull_meV_per_atom": 0, "magnetic_order": "antiferromagnetic"}, "notes_on_the_results": {"notes": ["By Löwdin's projections, As's p orbital along the axis of Vzz holds 1.37 electrons, and the two across it 1.34 each on average. These counts move charge from anions to cations, so they compare only between sites with like neighbours, and to about 0.03 electron. So small an imbalance says little about the gradient.", "The gradients are those of the magnetic state, whose order, uneven filling of the orbitals or slight distortion can give a site a gradient or an asymmetry that the structure's symmetry forbids. Where it makes a site's atoms differ, the largest is given. Vzz runs from −4.83 to −3.98 at As. An NQR line leaves out the hyperfine field of that order, which would split it.", "The remaining notes are on the crystal's structure and ground state.", "In its magnetic order, a distortion shifts atoms by up to 0.03 Å, which is averaged out in the structure that is given.", "Without a U, the gap in r²SCAN of a compound with moments on an open d shell can be several times too narrow."]}, "run_times": {"this_property": ["r²SCAN single point with electric field gradients (36 atoms, 98 k-points, spin-polarised): 78 s on 16 vCPUs (Intel Xeon).", "r²SCAN single point (36 atoms, 98 k-points, spin-polarised): 61 s on 16 vCPUs (AMD EPYC).", "Together these used 37 vCPU-minutes."]}}